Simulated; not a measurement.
{"formula": "Al2SiSe", "space_group": "I-42d", "property": "relaxed structure and formation energy", "method": {"name": "r²SCAN", "program": "dft", "known_error": "On compounds other than oxides and halides in our tests, it missed measured formation enthalpies by 0.06 eV per atom and volumes by 1.6% on average. Its competing phases and elements may have used one too. Put on one zero, their energies agreed within 0.13 meV per atom in nine of ten, but about one magnetic run in fifty ended in another state."}, "notes": ["A learned potential took the relaxation's first steps, and DFT finished it. No distortion of lower symmetry was looked for, except any that an order of spins or orbitals brings, so the crystal may be unstable against one.", "The hull is built from a list of measured and predicted phases of these elements, in the same method. Most of those were relaxed by a learned potential and then loosely by DFT, which in a few left the potential's cell as it was.", "The formation energy is relative to fcc Al, diamond Si and trigonal Se.", "Our list of phases has no other structure of this formula, so none was compared.", "The gap in r²SCAN is typically 20 to 30% too narrow, by our tests."], "values": {"formation_energy_eV_per_atom": -0.369, "energy_above_hull_meV_per_atom": 71, "cohesive_energy_eV_per_atom": 3.96, "band_gap_eV": 1.46, "gap_is_direct": false, "least_direct_gap_eV": 1.65, "density_g_per_cm3": 2.85, "volume_Å3_per_atom": 23.43, "magnetic_order": "none", "dimensions_of_bonding": 3, "is_polar": false, "nearest_neighbours_Å": {"Al–Si": 2.41, "Al–Se": 2.55}, "neighbours": {"Al": "2 Si at 2.41 Å and 2 Se at 2.55 Å", "Si": "4 Al at 2.41 Å [tetrahedron]", "Se": "4 Al at 2.55 Å [SeAl₄ tetrahedron]"}, "shortest_distances_of_other_pairs_Å": {"Al–Al": 3.87}, "lowest_mixture_of_other_formulas": [{"formula": "AlSiSe", "space_group": "R-3m", "share_of_atoms": 0.75, "formation_energy_eV_per_atom": -0.586, "structure_is_from": "Alexandria"}, {"formula": "Al", "share_of_atoms": 0.25}], "energy_above_that_mixture_meV_per_atom": 71}, "structure": {"cell": {"a": 5.702, "c": 11.528}, "sites": [["Al", "8d", 0.2298, 0.25, 0.125], ["Si", "4a", 0, 0, 0], ["Se", "4b", 0, 0, 0.5]], "relaxed_in": "r²SCAN", "before_relaxation": {"source": "a calculated one from the Alexandria database", "space_group": "I-42d", "cell": {"a": 5.741, "c": 11.616}, "sites": [["Al", "8d", 0.2286, 0.25, 0.125], ["Si", "4a", 0, 0, 0], ["Se", "4b", 0, 0, 0.5]]}}, "notes_on_the_results": {"notes": ["No moments survive from a start with parallel spins.", "The band gap is indirect, from a point near k = (0.29, 0.29, 0) to a point near k = (0, 0, 0.93). The least direct gap lies at Γ. Here k is in the reciprocal axes of the conventional cell."]}, "run_times": {"relaxation_and_ground_state": ["The learned potential PET-MAD, first guess at the structure, which DFT may not use (8 atoms): 11 s on 4 vCPUs (AMD EPYC).", "r²SCAN single point, 2 runs (8 atoms): 6 s (200 k-points) and 9 s (75 k-points, spin-polarised) on 4 vCPUs (AMD EPYC).", "r²SCAN relaxation (8 atoms, 75 k-points, 5 steps): 7 s on 4 vCPUs (AMD EPYC).", "r²SCAN single point with band energies, 5 runs (8 atoms, 75 k-points): from 5 s (bands at 5 k-points) to 8 s (bands at 12 k-points) on 4 vCPUs (AMD EPYC), summing to 33 s.", "Together these used 4.4 vCPU-minutes."]}}